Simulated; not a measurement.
{"formula": "Sr3LaZnRuO8", "space_group": "Amm2", "property": "relaxed structure and formation energy", "method": {"name": "r²SCAN", "program": "dft", "known_error": "On oxides and halides in our tests, it missed measured formation enthalpies by 0.07 eV per atom and volumes by 1% on average. Its competing phases and elements may have used any of our builds. Put on one zero, their energies agreed within 0.13 meV per atom in nine of ten, but about one magnetic run in fifty ended in another state."}, "notes": ["A learned potential took the relaxation's first steps, and DFT finished it. No distortion of lower symmetry was looked for, except any that an order of spins or orbitals brings, so the crystal may be unstable against one.", "In our tests the cohesive energies of 22 transition metals missed by 0.4 eV per atom on average, and a compound carries its elements' errors in proportion.", "A label such as Sr1 counts that element's sites, in the structure's order.", "Our list of phases has no other structure of this formula, so none was compared.", "The relaxed crystal is itself among the listed phases, one from the Materials Project.", "Its gap is called direct or indirect in the zone of the magnetic cell, which is twice as large as the crystal's primitive cell and folds its bands.", "The calculation leaves out spin–orbit coupling, which is strong on Ru, and can change or remove the moments, and with them the order and any gap.", "r²SCAN can choose the wrong magnetic order, or give one to a crystal that really has none."], "caution": "Some of these results are doubtful; see the notes after them.", "structure": {"cell": {"a": 5.56, "b": 5.541, "c": 12.577}, "sites": [["Sr", "2a", 0, 0, 0], ["Sr", "2a", 0, 0, 0.2842], ["Sr", "2b", 0.5, 0, 0.4975], ["La", "2b", 0.5, 0, 0.7844], ["Zn", "2b", 0.5, 0, 0.1411], ["Ru", "2a", 0, 0, 0.6394], ["O", "2a", 0, 0, 0.4828], ["O", "2a", 0, 0, 0.8019], ["O", "2b", 0.5, 0, 0.3087], ["O", "2b", 0.5, 0, 0.9638], ["O", "8f", 0.2454, 0.2427, 0.643]], "relaxed_in": "r²SCAN", "before_relaxation": {"source": "a calculated one from the Materials Project", "space_group": "Amm2", "cell": {"a": 5.633, "b": 5.626, "c": 12.635}, "sites": [["Sr", "2a", 0, 0, 0], ["Sr", "2a", 0, 0, 0.2841], ["Sr", "2b", 0.5, 0, 0.4978], ["La", "2b", 0.5, 0, 0.7842], ["Zn", "2b", 0.5, 0, 0.1413], ["Ru", "2a", 0, 0, 0.6397], ["O", "2a", 0, 0, 0.4815], ["O", "2a", 0, 0, 0.8037], ["O", "2b", 0.5, 0, 0.3094], ["O", "2b", 0.5, 0, 0.9625], ["O", "8f", 0.2464, 0.242, 0.6437]]}}, "values": {"formation_energy_eV_per_atom": -2.576, "energy_above_hull_meV_per_atom": 5, "cohesive_energy_eV_per_atom": 5.42, "band_gap_eV": 1.41, "gap_is_direct": false, "least_direct_gap_eV": 1.5, "density_g_per_cm3": 5.97, "volume_Å3_per_atom": 13.84, "magnetic_order": "antiferromagnetic", "kind_of_order_is_decided_in_this_method": true, "net_moment_μB_per_formula_unit": 0.0, "dimensions_of_bonding": 3, "is_polar": true, "nearest_neighbours_Å": {"Ru–O": 1.92, "Zn–O": 2.01, "La–O": 2.26, "Sr–O": 2.37}, "neighbours": {"Sr1 and Sr2": "9 O at 2.49 to 2.82 Å", "Sr3": "9 O (1 at 2.37 and 8 at 2.68 to 2.80 Å)", "La": "9 O (1 at 2.26, 4 at 2.64 and 4 at 2.79 Å)", "Zn": "6 O (4 at 2.01, 1 at 2.11 and 1 at 2.23 Å) [ZnO₆ octahedron, uneven bonds]", "Ru": "6 O (4 at 1.92, 1 at 1.97 and 1 at 2.04 Å) [RuO₆ octahedron]", "O1": "1 Ru at 1.97 Å and 5 Sr (1 at 2.50, 2 at 2.78 and 2 at 2.79 Å)", "O2": "1 Ru at 2.04 Å, 3 Sr (1 at 2.49 and 2 at 2.78 Å) and 2 La at 2.79 Å", "O3": "1 Zn at 2.11 Å, 3 Sr (1 at 2.37 and 2 at 2.80 Å) and 2 La at 2.79 Å", "O4": "1 Zn at 2.23 Å, 1 La at 2.26 Å and 4 Sr (2 at 2.80 and 2 at 2.82 Å)", "O5": "1 Ru at 1.92 Å, 1 Zn at 2.01 Å (Ru–O–Zn 178°), 1 La at 2.64 Å and 3 Sr (1 at 2.66, 1 at 2.67 and 1 at 2.68 Å)"}, "shortest_distances_of_other_pairs_Å": {"Sr–Ru": 3.28, "Sr–Zn": 3.3, "La–Zn": 3.31, "La–Ru": 3.33, "Sr–Sr": 3.57, "Sr–La": 3.61, "Zn–Ru": 3.92}, "lowest_mixture_of_other_formulas": [{"formula": "Sr6ZnRu2O12", "space_group": "C2/m", "share_of_atoms": 0.75, "formation_energy_eV_per_atom": -2.409, "structure_is_from": "the Materials Project"}, {"formula": "La2O3", "space_group": "P-3m1", "share_of_atoms": 0.179, "formation_energy_eV_per_atom": -3.683, "structure_is_from": "the Materials Project"}, {"formula": "ZnO", "space_group": "P6_3mc", "share_of_atoms": 0.071, "formation_energy_eV_per_atom": -1.636, "structure_is_from": "the Materials Project"}], "energy_above_that_mixture_meV_per_atom": 5}, "notes_on_the_results": {"notes": ["The hull is built from a list of measured and predicted phases of these elements, in the same method. Most of those were relaxed by a learned potential and then loosely by DFT, which in a few left the potential's cell as it was. Where a further search of such a phase's structure and magnetic order ended lower and lowers the hull, that result counts.", "Through its 9 O, Sr1 shares faces with 5 Sr, 2 Zn and 2 Ru, edges with 2 Sr and 2 La, and corners with 4 Sr, 4 La and 1 Ru. Through its 9 O, Sr2 shares faces with 1 Sr, 4 La, 2 Zn and 2 Ru, edges with 4 Sr, and corners with 8 Sr and 1 Ru. Through its 9 O, Sr3 shares faces with 4 Sr, 1 La, 2 Zn and 2 Ru, edges with 2 Sr and 2 La, and corners with 8 Sr and 1 Zn. Through its 9 O, La shares faces with 5 Sr, 2 Zn and 2 Ru, edges with 4 Sr, and corners with 4 Sr, 4 La and 1 Zn. Through its 6 O, Zn shares faces with 6 Sr and 2 La, and corners with 1 Sr, 1 La and 4 Ru. Through its 6 O, Ru shares faces with 6 Sr and 2 La, and corners with 2 Sr and 4 Zn.", "The formation energy is relative to fcc Sr (ferromagnetic in r²SCAN, unlike the real metal; the moments lower that metal by about 8 meV per Sr atom), double hcp La, hcp Zn, hcp Ru and O₂ molecules.", "Without a U, the gap in r²SCAN of a compound with moments on an open d shell can be several times too narrow."]}, "run_times": {"relaxation_and_ground_state": ["The learned potential PET-MAD, first guess at the structure, which DFT may not use (14 atoms): 11 s on 4 vCPUs (AMD EPYC).", "r²SCAN single point, 9 runs: from 13 s (14 atoms, 36 k-points, light settings) to 30 s (28 atoms, 24 k-points, spin-polarised, light settings) on 4 vCPUs (AMD EPYC), summing to 3.5 min.", "r²SCAN single point, 4 runs (spin-polarised): from 14 s (28 atoms, 24 k-points, light settings) to 43 s (28 atoms, 150 k-points) on 16 vCPUs (AMD EPYC), summing to 1.8 min.", "r²SCAN relaxation (14 atoms, 48 k-points, spin-polarised, 6 steps): 24 s on 16 vCPUs (AMD EPYC).", "r²SCAN single point with band energies, 3 runs (28 atoms, 150 k-points, spin-polarised): from 53 s (bands at 10 k-points) to 1.9 min (bands at 82 k-points) on 16 vCPUs (AMD EPYC), summing to 3.9 min.", "Together these used 1.9 vCPU-hours."]}}